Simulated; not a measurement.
{"formula": "CsIO3", "space_group": "R3m", "property": "an insulator's quasiparticle gap, with spin–orbit coupling", "method": {"name": "G₀W₀ with spin–orbit coupling, starting from the crystal as relaxed in r²SCAN", "program": "dft", "run_in": "G₀W₀ with spin–orbit coupling", "as_run": ["G₀W₀ from r²SCAN, by the DFT code, on the structure that r²SCAN relaxed in the DFT code, with the screening's full dependence on frequency and without phonons. Each band edge is then moved as spin–orbit coupling moves it in r²SCAN."], "by_quantity": ["band gap, least direct gap: G₀W₀ from r²SCAN, plus r²SCAN's shift by spin–orbit coupling"], "in_general": "One step of many-body perturbation theory corrects the band edges, usually r²SCAN's. With elements beyond Ni, each then moves as spin–orbit coupling moves it in r²SCAN. Excitons and phonons are left out. On 23 heavy-atom crystals it missed measured gaps by 0.2 eV on average and 0.9 at worst, mostly too wide. Beyond those, CsF's was 0.8 too narrow. Copper's filled d levels make gaps about 1 eV too narrow, probably partly because our basis is incomplete. The DFT code calculates the quasiparticle levels, and r²SCAN's with and without the coupling. Our own scripts extrapolate the first in plane waves and k-points, interpolate them onto the crystal's denser bands, and add the coupling's effect.", "caveats": ["No parameter was fitted to measurement, but r²SCAN is G₀W₀'s usual start here because it came nearest to measured gaps in tests, which may have included this crystal."]}, "notes": ["G₀W₀ from r²SCAN, by the DFT code, on the structure that r²SCAN relaxed in the DFT code, with the screening's full dependence on frequency and without phonons. Each band edge is then moved as spin–orbit coupling moves it in r²SCAN."], "values": {"band_gap_by_G₀W₀_plus_r²SCAN's_shift_by_spin–orbit_coupling_in_eV": 5.32, "least_direct_gap_by_G₀W₀_plus_r²SCAN's_shift_by_spin–orbit_coupling_in_eV": 5.32, "excess_of_the_least_direct_gap_over_the_band_gap_by_G₀W₀_plus_r²SCAN's_shift_by_spin–orbit_coupling_in_eV": 0}, "structure": {"cell": {"a": 6.632, "c": 8.122}, "sites": [["Cs", "3a", 0, 0, 0], ["I", "3a", 0, 0, 0.4823], ["O", "9b", 0.1399, 0.8601, 0.3787]], "relaxed_in": "r²SCAN", "starting_structure": "a calculated one from the Open Quantum Materials Database"}, "notes_on_the_results": {"notes": ["Band gap in G₀W₀, with spin–orbit coupling: 5.32 eV, direct, at a point near k = (0.03, 0.94, 0.5). Here k is in the reciprocal axes of the conventional cell. Without the coupling the band gap is 5.50 eV. The steps and the error that follow are of that gap.", "In r²SCAN, G₀W₀'s two edge states lie 3.51 eV apart. With bare exact exchange in place of r²SCAN's exchange and correlation they would lie 10.9 eV apart, so screening takes back 5.4 eV. The quasiparticles' weights Z are 0.78 at the top and 0.82 at the bottom.", "Convergence: 64 k-points, with the screening and the empty bands cut off at 100 eV, give an unconverged 5.26 eV. Extrapolating the mesh, from 32 and 64 points, changes that by 0.00 eV. Extrapolating the basis, by runs with harder PAW files and cutoffs of up to 400 eV on a coarser mesh, and by a remainder that is fitted to higher cutoffs in small cells, changes it by +0.24 eV. The numerical error is about ±0.07 eV, mostly from the basis."], "on_the_method": {"caveats": ["The numerical error is about ±0.07 eV, mostly from the basis."], "uncertainty_of_the_calculation": {"band gap": "0.07 eV"}}}, "run_times": {"this_calculation": ["G₀W₀@r²SCAN quasiparticle energies with their ground state, 6 runs (5 atoms): from 4 s (4 k-points, 256 bands, 100 eV screening cutoff) to 39 s (4 k-points, 1,895 bands, 400 eV screening cutoff) on 4 vCPUs, summing to 1.9 min.", "r²SCAN single point with band energies, 2 runs (5 atoms, 108 k-points): 6 s (bands at 1 k-point) and 8 s (bands at 9 k-points) on 4 vCPUs.", "r²SCAN+SOC single point with band energies (5 atoms, 108 k-points, with a search for the band edges over many further k-points): 6 s on 16 vCPUs (AMD EPYC).", "Together these used 10 vCPU-minutes."]}}